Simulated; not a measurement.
{"material": "amorphous Si₂₈Ge₈Te₆₄", "family": "selector and phase-change alloys", "design": {"base": "Te", "second": "Si", "second_percent": 28, "third": "Ge", "third_percent": 8, "fourth": null, "fourth_percent": 0}, "nominal_atomic_percent": {"Ge": 8.0, "Si": 28.0, "Te": 64.0}, "method": "One cell of this glass, which learned potentials quenched from the melt and DFT then relaxed. One cell's values scatter about the glass's. The melts were cooled under a load, which was chosen to bring six trial glasses near their measured densities. So fast a quench leaves more disorder than a real glass has, and the composition may really crystallise or unmix. VASP then calculated the cells in r²SCAN+rVV10 at one k-point, without spin. A cell counts as relaxed if no force is over 0.15 eV/Å. A learned potential proposes how the ions follow a strain or a field, and directions in which it slides are pinned. That can leave one cell's modulus a fifth too high. The moduli are Voigt's averages, an upper bound. Neighbours are counted within 0.4 Å of the sum of their covalent radii but not across four-membered rings, and their means are over the atoms. The mean bond length averages each kind of bond's median. The formation energy is from the elements' crystals and molecules, whose runs had their own cutoff and k-meshes, with no correction. The electrons' responses are plain r²SCAN's. The spectrum is of independent electrons on a finer mesh, with the empty bands raised by HSE06's shift. Tauc's line is fitted where α is 100,000 to 400,000 per cm. The index is at 1550 nm, from that spectrum alone. The index leaves out the defects' absorption, below the Tauc gap or under 0.25 eV in r²SCAN. A nearly gapless cell's index can be a fifth from the others'.", "check_against_measurements": {"summary": "Against measurements on chalcogenide films and glasses, this method's mean error, and its root-mean-square error in a change, were: density 3% low and 4% (32 cases, and 1 with no value); Young's modulus 14% low and 20% (32 cases); index 7% high and 11% (18 cases); dielectric constant κ 4% high and 24% (8 cases, and 2 with no value); Tauc gap 22% low and 29% (27 cases). Over amorphous materials of all sorts, they were 1% high and 2% for 50 bond lengths, and 1% high and 13% for 53 coordination numbers. Between like materials the Tauc gap did no better than predicting no change. There were too few cases to judge dielectric constant κ. No formation energy or thermal conductivity was compared.", "properties": {"density": {"bar": "met", "least_change_taken_as_resolved": "10%"}, "Young's modulus": {"bar": "missed, with an error in a change of 20%, against a bar of 13% and 44% for predicting no change", "least_change_taken_as_resolved": "22%"}, "refractive index": {"bar": "missed, with an error in a change of 11%, against a bar of 3.5% and 22% for predicting no change", "least_change_taken_as_resolved": "13%"}, "mean bond length": {"bar": "missed, with an error in a change of 2.7% among films, against a bar of 2% and 22% for predicting no change", "least_change_taken_as_resolved": "4%"}, "mean coordination number": {"bar": "missed, with an error in a change of 13% (15% among films), against a bar of 10% and 69% for predicting no change", "least_change_taken_as_resolved": "17%"}}, "failed": {"Tauc gap, between like materials": "an error in a change of 29%, against a bar of 9% and 24% for predicting no change"}}, "atoms_in_the_cell": {"Ge": 8, "Si": 28, "Te": 64}, "density_g_per_cm3": 4.463, "youngs_modulus_gpa": 15.963, "mean_coordination": 2.7, "mean_bond_length_angstrom": 2.546, "formation_energy_ev_per_atom": 0.028, "refractive_index": 3.07, "tauc_gap_ev": 1.144, "bulk_modulus_gpa": 12.574, "shear_modulus_gpa": 6.195, "electronic_dielectric_constant": 8.739, "hse06_gap_between_levels_at_gamma_ev": 0.903, "failures": [], "structure_from_the_learned_potential": {"cubic_cell_side_angstrom": 15.179, "positions_angstrom": {"Ge": [[6.276, 9.544, 14.232], [11.325, 10.063, 0.028], [14.521, 6.114, 8.877], [14.698, 2.862, 2.8], [2.014, 15.001, 3.468], [9.047, 3.087, 0.571], [12.16, 0.185, 5.717], [10.471, 6.44, 0.961]], "Si": [[1.132, 2.454, 0.968], [8.828, 3.631, 11.815], [4.122, 10.47, 11.578], [4.484, 13.983, 10.554], [7.482, 3.127, 9.954], [9.714, 15.067, 2.838], [6.161, 6.245, 11.377], [14.496, 11.172, 6.931], [14.632, 8.839, 6.792], [2.722, 14.799, 11.878], [5.472, 0.003, 8.73], [11.348, 13.677, 0.481], [0.468, 12.729, 5.586], [12.858, 2.826, 7.594], [4.166, 13.642, 5.732], [11.388, 12.215, 12.358], [12.157, 7.453, 4.255], [1.579, 2.557, 12.27], [10.007, 8.713, 1.435], [3.921, 11.469, 4.948], [5.518, 3.674, 6.872], [2.42, 5.586, 1.955], [3.756, 11.654, 13.573], [5.108, 6.055, 4.854], [6.536, 9.593, 5.663], [2.996, 7.899, 14.011], [12.908, 7.632, 7.904], [12.26, 11.056, 9.029]], "Te": [[5.617, 7.743, 9.434], [10.559, 12.605, 10.018], [1.106, 6.786, 0.102], [8.123, 5.423, 1.183], [6.602, 13.985, 12.019], [7.541, 8.994, 1.395], [4.005, 5.697, 7.152], [12.836, 0.369, 8.229], [11.752, 8.713, 9.84], [11.618, 3.039, 0.044], [14.541, 8.347, 4.311], [12.266, 5.584, 2.597], [15.167, 3.876, 7.704], [3.919, 7.32, 2.99], [3.676, 1.519, 13.215], [5.997, 11.095, 3.607], [0.888, 0.784, 10.581], [3.467, 3.52, 0.996], [8.956, 13.309, 1.195], [0.822, 5.012, 3.872], [1.996, 14.251, 6.957], [1.366, 15.152, 0.929], [5.252, 3.98, 10.796], [7.93, 3.964, 7.612], [7.803, 2.192, 13.627], [9.863, 14.205, 5.194], [1.277, 7.803, 8.174], [3.433, 11.872, 9.606], [14.987, 2.934, 14.025], [11.936, 2.754, 5.251], [12.011, 0.505, 1.884], [5.312, 6.764, 13.821], [11.693, 14.525, 13.318], [1.626, 12.908, 13.16], [10.457, 9.269, 3.817], [11.991, 11.323, 6.535], [6.272, 13.474, 7.086], [1.381, 2.211, 4.59], [2.248, 8.741, 11.758], [4.103, 9.542, 6.554], [3.621, 9.945, 0.294], [12.919, 8.661, 13.723], [8.315, 1.947, 2.788], [7.773, 0.62, 9.627], [11.535, 5.591, 13.928], [14.609, 5.794, 11.486], [12.762, 11.805, 1.32], [8.634, 6.166, 11.966], [9.559, 10.978, 13.536], [13.638, 11.081, 12.612], [14.022, 14.13, 4.233], [4.024, 1.923, 7.978], [1.733, 11.64, 3.641], [2.027, 4.884, 11.288], [11.343, 4.306, 9.046], [5.694, 12.886, 14.51], [14.683, 11.75, 9.37], [5.468, 3.616, 4.35], [11.176, 2.803, 11.385], [4.677, 14.979, 3.691], [8.284, 10.383, 7.142], [11.26, 6.471, 6.418], [7.3, 7.236, 5.093], [6.532, 9.846, 11.034]]}}, "structure_relaxed_by_dft": {"cubic_cell_side_angstrom": 15.251, "positions_angstrom": {"Ge": [[6.326, 9.574, 14.376], [11.316, 10.083, 0.013], [14.619, 6.166, 8.918], [14.804, 2.827, 2.807], [2.194, 15.241, 3.479], [9.128, 3.077, 0.554], [12.231, 0.162, 5.718], [10.51, 6.453, 0.958]], "Si": [[1.177, 2.477, 0.98], [8.85, 3.662, 11.85], [4.139, 10.511, 11.653], [4.478, 14.053, 10.636], [7.487, 3.154, 10.0], [9.794, 15.128, 2.811], [6.172, 6.247, 11.471], [14.568, 11.264, 7.002], [14.704, 8.933, 6.847], [2.714, 14.864, 11.934], [5.509, 0.001, 8.823], [11.452, 13.725, 0.44], [0.5, 12.788, 5.647], [12.88, 2.864, 7.626], [4.198, 13.681, 5.829], [11.408, 12.266, 12.367], [12.237, 7.556, 4.227], [1.565, 2.575, 12.338], [9.974, 8.728, 1.426], [3.949, 11.532, 5.012], [5.502, 3.659, 6.881], [2.412, 5.666, 1.934], [3.74, 11.73, 13.622], [5.083, 6.067, 4.863], [6.602, 9.624, 5.698], [3.021, 7.953, 14.064], [13.0, 7.669, 7.931], [12.304, 11.1, 9.059]], "Te": [[5.63, 7.756, 9.533], [10.558, 12.627, 10.026], [1.113, 6.893, 0.087], [8.161, 5.402, 1.181], [6.577, 14.129, 12.124], [7.502, 8.919, 1.487], [3.96, 5.666, 7.149], [12.86, 0.396, 8.24], [11.809, 8.747, 9.862], [11.714, 3.05, 0.089], [14.536, 8.603, 4.344], [12.404, 5.691, 2.558], [15.189, 3.89, 7.748], [3.953, 7.359, 2.983], [3.668, 1.526, 13.262], [6.023, 11.167, 3.659], [0.868, 0.768, 10.662], [3.484, 3.629, 0.94], [9.026, 13.418, 1.097], [0.753, 5.088, 3.786], [2.039, 14.267, 7.056], [1.545, 15.23, 0.969], [5.271, 3.956, 10.904], [7.911, 3.976, 7.652], [7.899, 2.154, 13.668], [9.934, 14.232, 5.167], [1.286, 7.843, 8.183], [3.509, 11.911, 9.662], [15.072, 2.949, 14.115], [11.989, 2.742, 5.26], [12.115, 0.46, 1.869], [5.328, 6.797, 13.91], [11.829, 14.554, 13.336], [1.588, 12.972, 13.21], [10.447, 9.282, 3.814], [12.067, 11.37, 6.551], [6.296, 13.508, 7.204], [1.504, 2.251, 4.572], [2.234, 8.812, 11.834], [4.154, 9.591, 6.585], [3.695, 9.994, 0.263], [12.898, 8.654, 13.771], [8.429, 1.956, 2.8], [7.81, 0.642, 9.736], [11.57, 5.575, 13.986], [14.694, 5.853, 11.528], [12.793, 11.804, 1.304], [8.639, 6.201, 12.113], [9.575, 11.072, 13.596], [13.635, 11.079, 12.661], [14.106, 14.163, 4.268], [4.05, 1.916, 8.057], [1.763, 11.741, 3.694], [2.019, 4.88, 11.316], [11.394, 4.369, 9.095], [5.634, 13.008, 14.605], [14.715, 11.851, 9.449], [5.466, 3.634, 4.343], [11.169, 2.777, 11.367], [4.782, 15.004, 3.763], [8.389, 10.418, 7.114], [11.39, 6.505, 6.391], [7.286, 7.227, 5.146], [6.551, 9.808, 11.177]]}}, "run_times": ["melt and quench on a learned NEP in LAMMPS, and an anneal on PET-MAD-S 1.6, 6 runs (100 atoms): 1,116 to 1,508 s each on 4 vCPUs (AMD EPYC).", "r²SCAN+rVV10 relaxation in VASP, 6 runs (100 atoms): 531 to 3,030 s each on 16 vCPUs (AMD EPYC).", "r²SCAN response to a field in VASP, 3 runs (100 atoms): 2,436 to 4,032 s each on 16 vCPUs (AMD EPYC).", "r²SCAN+rVV10 force constants in VASP, 3 runs (100 atoms): 727 to 1,371 s each on 16 vCPUs (AMD EPYC).", "r²SCAN+rVV10 elastic constants in VASP, 6 runs (100 atoms): 786 to 2,058 s each on 16 vCPUs (AMD EPYC, Intel Xeon).", "HSE06 levels in VASP, 4 runs (100 atoms): 161 to 277 s each on 16 vCPUs (AMD EPYC, Intel Xeon).", "r²SCAN optical spectrum in VASP, 4 runs (100 atoms): 518 to 1,122 s each on 16 vCPUs (AMD EPYC, Intel Xeon).", "r²SCAN response to a field in VASP, with no result: 148 s on 16 vCPUs (AMD EPYC)."]}